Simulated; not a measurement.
{"series": "Loss of H from GaH2Z as a radical, in the gas", "what_changes": "the ligand Z, which stays", "about": "These values are gathered from the members' own records, and the series may have further members that aren't given here. A pair of members is compared in the methods that have both. The methods disagree on it if two put it in opposite orders, each by more than any stated margin, and it's otherwise too close to tell if one is within that margin. Signs are counted likewise. A percentage is null where the mean size is within the margin. Agreement between methods doesn't show that they're right.", "quantities": [{"quantity": "the reaction's enthalpy at 298 K, in kJ/mol", "methods_and_checks": ["Single points, in Gaussian bases, on PBE0-D3(BJ) structures, with shared vibrational and spin–orbit terms. CCSD(T) is in a triple-zeta basis, with MP2's correction to quadruple zeta. A member may never have been made. The check that follows covers only the members that are marked as within it. On 36 measured main-group bond enthalpies (nearly all to H, halogens or alkyls, and none of them to Ga or In), ωB97M-V is off by a mean of 10 kJ/mol (3.1%), and passes the marks that were set beforehand."], "members": [{"member": "GaH3 (Z = H)", "ωB97M-V": 336.7, "PBE0-D3(BJ)": 323.8, "r²SCAN-D4": 327.6, "ωB97M(2)": 339.2, "CCSD(T)": 341.3}, {"member": "GaH2Me (Z = Me)", "ωB97M-V": 336.8, "PBE0-D3(BJ)": 323.6, "r²SCAN-D4": 327.2, "ωB97M(2)": 339.0, "CCSD(T)": 341.3}, {"member": "GaH2Et (Z = Et)", "ωB97M-V": 335.7, "PBE0-D3(BJ)": 321.8, "r²SCAN-D4": 325.6, "ωB97M(2)": 337.7, "CCSD(T)": 339.6}, {"member": "GaH2(CF3) (Z = CF3, trifluoromethyl)", "ωB97M-V": 336.8, "PBE0-D3(BJ)": 323.1, "r²SCAN-D4": 326.2, "ωB97M(2)": 339.5, "CCSD(T)": 342.2}, {"member": "GaH2(SiH3) (Z = SiH3, silyl)", "ωB97M-V": 327.2, "PBE0-D3(BJ)": 313.6, "r²SCAN-D4": 317.7, "ωB97M(2)": 330.1, "CCSD(T)": 331.0}, {"member": "GaH2F (Z = F)", "ωB97M-V": 328.6, "PBE0-D3(BJ)": 315.5, "r²SCAN-D4": 317.7, "ωB97M(2)": 330.3, "CCSD(T)": 335.6}, {"member": "GaH2Cl (Z = Cl)", "ωB97M-V": 327.3, "PBE0-D3(BJ)": 313.9, "r²SCAN-D4": 316.5, "ωB97M(2)": 330.1, "CCSD(T)": 333.5}, {"member": "GaH2Br (Z = Br)", "ωB97M-V": 324.5, "PBE0-D3(BJ)": 310.9, "r²SCAN-D4": 313.5, "ωB97M(2)": 327.6, "CCSD(T)": 330.7}, {"member": "GaH2I (Z = I)", "ωB97M-V": 320.6, "PBE0-D3(BJ)": 306.7, "r²SCAN-D4": 309.3, "ωB97M(2)": 324.0, "CCSD(T)": 326.1}, {"member": "GaH2(NH2) (Z = NH2, amido)", "ωB97M-V": 343.4, "PBE0-D3(BJ)": 330.0, "r²SCAN-D4": 333.1, "ωB97M(2)": 344.7, "CCSD(T)": 347.8}, {"member": "GaH2(NMe2) (Z = NMe2, dimethylamido)", "ωB97M-V": 344.7, "PBE0-D3(BJ)": 330.2, "r²SCAN-D4": 333.1, "ωB97M(2)": 345.4, "CCSD(T)": 348.1}, {"member": "GaH2(NEtMe) (Z = NEtMe, ethylmethylamido)", "ωB97M-V": 342.9, "PBE0-D3(BJ)": 328.0, "r²SCAN-D4": 330.2, "ωB97M(2)": 344.4, "CCSD(T)": 347.3}, {"member": "GaH2(NEt2) (Z = NEt2, diethylamido)", "ωB97M-V": 342.7, "PBE0-D3(BJ)": 327.8, "r²SCAN-D4": 330.0, "ωB97M(2)": 344.2, "CCSD(T)": 347.0}, {"member": "GaH2(OH) (Z = OH, hydroxo)", "ωB97M-V": 329.9, "PBE0-D3(BJ)": 316.8, "r²SCAN-D4": 318.9, "ωB97M(2)": 332.2, "CCSD(T)": 336.4}, {"member": "GaH2(OMe) (Z = OMe, methoxo)", "ωB97M-V": 332.6, "PBE0-D3(BJ)": 318.5, "r²SCAN-D4": 320.6, "ωB97M(2)": 334.3, "CCSD(T)": 338.4}, {"member": "GaH2(OEt) (Z = OEt, ethoxo)", "ωB97M-V": 332.4, "PBE0-D3(BJ)": 318.1, "r²SCAN-D4": 320.3, "ωB97M(2)": 334.0, "CCSD(T)": 338.1}, {"member": "GaH2(OiPr) (Z = OiPr, isopropoxo)", "ωB97M-V": 332.6, "PBE0-D3(BJ)": 317.9, "r²SCAN-D4": 320.0, "ωB97M(2)": 335.5, "CCSD(T)": 339.1}, {"member": "GaH2(OtBu) (Z = OtBu, tert-butoxo)", "ωB97M-V": 329.8, "PBE0-D3(BJ)": 314.8, "r²SCAN-D4": 316.6, "ωB97M(2)": 331.3, "CCSD(T)": 335.3}], "agreement": {"margin": 4.0, "all methods": {"on_each_member's_sign": {"agree": 18, "disagree": 0}, "on_each_pair's_order": {"agree": 90, "disagree": 0, "too_close_to_tell": 63}}, "PBE0-D3(BJ) against ωB97M-V": {"on_each_member's_sign": {"agree": 18, "disagree": 0}, "on_each_pair's_order": {"agree": 110, "disagree": 0, "too_close_to_tell": 43}, "mean_difference": -13.9, "mean_absolute_difference_as_percent_of_the_mean_size": 4.2, "mean_absolute_difference_in_changes_between_members_as_percent_of_their_mean_size": 9.9}, "r²SCAN-D4 against ωB97M-V": {"on_each_member's_sign": {"agree": 18, "disagree": 0}, "on_each_pair's_order": {"agree": 101, "disagree": 0, "too_close_to_tell": 52}, "mean_difference": -11.2, "mean_absolute_difference_as_percent_of_the_mean_size": 3.3, "mean_absolute_difference_in_changes_between_members_as_percent_of_their_mean_size": 17.6}, "ωB97M(2) against ωB97M-V": {"on_each_member's_sign": {"agree": 18, "disagree": 0}, "on_each_pair's_order": {"agree": 106, "disagree": 0, "too_close_to_tell": 47}, "mean_difference": 2.13, "mean_absolute_difference_as_percent_of_the_mean_size": 0.6, "mean_absolute_difference_in_changes_between_members_as_percent_of_their_mean_size": 10.7}, "CCSD(T) against ωB97M-V": {"on_each_member's_sign": {"agree": 18, "disagree": 0}, "on_each_pair's_order": {"agree": 103, "disagree": 0, "too_close_to_tell": 50}, "mean_difference": 5.2, "mean_absolute_difference_as_percent_of_the_mean_size": 1.6, "mean_absolute_difference_in_changes_between_members_as_percent_of_their_mean_size": 15.5}}}, {"quantity": "the length of the bond that breaks, in Å", "methods_and_checks": ["Relaxed in PBE0-D3(BJ), in the DFT code. On 33 measured gas-phase bond lengths, PBE0-D3(BJ) is off by a mean of 0.009 Å (0.5%), and passes the marks that were set beforehand."], "members": [{"member": "GaH3 (Z = H)", "PBE0-D3(BJ)": 1.554}, {"member": "GaH2Me (Z = Me)", "PBE0-D3(BJ)": 1.56}, {"member": "GaH2Et (Z = Et)", "PBE0-D3(BJ)": 1.562}, {"member": "GaH2(CF3) (Z = CF3, trifluoromethyl)", "PBE0-D3(BJ)": 1.544}, {"member": "GaH2(SiH3) (Z = SiH3, silyl)", "PBE0-D3(BJ)": 1.558}, {"member": "GaH2F (Z = F)", "PBE0-D3(BJ)": 1.54}, {"member": "GaH2Cl (Z = Cl)", "PBE0-D3(BJ)": 1.54}, {"member": "GaH2Br (Z = Br)", "PBE0-D3(BJ)": 1.541}, {"member": "GaH2I (Z = I)", "PBE0-D3(BJ)": 1.543}, {"member": "GaH2(NH2) (Z = NH2, amido)", "PBE0-D3(BJ)": 1.545}, {"member": "GaH2(NMe2) (Z = NMe2, dimethylamido)", "PBE0-D3(BJ)": 1.546}, {"member": "GaH2(NEtMe) (Z = NEtMe, ethylmethylamido)", "PBE0-D3(BJ)": 1.547}, {"member": "GaH2(NEt2) (Z = NEt2, diethylamido)", "PBE0-D3(BJ)": 1.547}, {"member": "GaH2(OH) (Z = OH, hydroxo)", "PBE0-D3(BJ)": 1.549}, {"member": "GaH2(OMe) (Z = OMe, methoxo)", "PBE0-D3(BJ)": 1.549}, {"member": "GaH2(OEt) (Z = OEt, ethoxo)", "PBE0-D3(BJ)": 1.55}, {"member": "GaH2(OiPr) (Z = OiPr, isopropoxo)", "PBE0-D3(BJ)": 1.55}, {"member": "GaH2(OtBu) (Z = OtBu, tert-butoxo)", "PBE0-D3(BJ)": 1.549}]}]}